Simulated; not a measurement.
{"formula": "Ba4TeSe2S", "space_group": "Imma", "property": "surface energy and band edges", "of": {"face": "(0 1 3)", "terminations": ["half a plane of Ba, with Se3S at 1.00 Å beneath it as cut", "half a plane of Ba, with Te2SeS at 0.98 Å beneath it as cut"]}, "method": {"name": "r²SCAN+rVV10 on a slab, with HSE06 for the band edges that are marked so", "program": "dft", "known_error": "In our tests on ten faces, ionisation energies were on average 0.4 eV off in HSE06 and 0.8 in r²SCAN, and up to 1.1 and 1.7 too low (MgO), and seven faces' affinities 0.3 and 0.4 eV off on average, and up to 0.9 and 1.2; the surface energy is untested."}, "notes": ["The band edges are the crystal's own, and leave out the face's states in the gap, which either side may hold.", "The cut leaves half of one plane on each side, and a face that ends in a whole plane can have very different values.", "The cut breaks 7.5 Ba–Se (3.27 to 3.37 Å), 3.4 Ba–Te (3.40 Å) and 2.7 Ba–S (3.29 to 3.30 Å) bonds per nm², for the two new faces together.", "The slab's two sides differ, so its energy and stress are their means, and any pair of numbers is in the order of the terminations.", "The slab is bare and stoichiometric. A learned potential (PET-OMat) chose its cut and starting positions, from which r²SCAN+rVV10 relaxed it, with its middle held. A reconstruction may have been missed.", "The remaining notes are on the crystal's structure and ground state.", "The gap in r²SCAN+rVV10 is typically 20 to 30% too narrow, by our tests.", "With spin–orbit coupling a gap in r²SCAN+rVV10 is usually too narrow, so it needn't be nearer the real one than the gap without."], "values": {"mean_surface_energy_J_per_m2": 0.69, "ionisation_energy_eV": [3.79, 4.05], "electron_affinity_eV": [1.68, 1.95], "ionisation_energy_hse06_eV": [4.03, 4.29], "electron_affinity_hse06_eV": [1.46, 1.72], "filled_surface_states_above_valence_top_eV": 0.36, "mean_tensile_surface_stress_averaged_over_directions_N_per_m": 0.0, "outer_atoms_move_out_from_slab_middle_A": [{"Ba": -0.26}, {"Ba": -0.24}]}, "structure": {"cell": {"a": 9.42, "b": 9.427, "c": 13.33}, "sites": [["Ba", "8h", 0, 0.01, 0.747], ["Ba", "8i", 0.2448, 0.25, 0.5047], ["Te", "4c", 0.25, 0.25, 0.25], ["Se", "4a", 0, 0, 0], ["Se", "4d", 0.25, 0.25, 0.75], ["S", "4b", 0, 0, 0.5]], "relaxed_in": "r²SCAN+rVV10", "starting_structure": "a calculated one from the Alexandria database", "slab": {"atoms": 80, "thickness_A": 20.1, "surface_cell": {"a": 9.42, "b": 16.33, "gamma": 73.2}}}, "ground_state": {"method": "r²SCAN+rVV10", "program": "dft", "energy_above_hull_meV_per_atom": 32, "magnetic_order": "none"}, "notes_on_the_results": {"notes": ["The values leave out spin–orbit coupling, which takes the crystal's gap from 2.11 to 1.93 eV, and can move both band edges.", "Another cut of this face gives 0.69 J/m², as the mean of its two sides."]}, "run_times": {"this_property": ["The learned potential PET-OMat, first guess at the structure, which DFT may not use (16 atoms): 8 s on 4 vCPUs (Intel Xeon).", "The learned potential PET-OMat, screening and relaxations of candidate slabs, 3 runs (at most 128 atoms): from 33 s (1 face) to 2.4 min (12 faces) on 16 vCPUs (Intel Xeon), summing to 4.0 min.", "r²SCAN+rVV10 relaxation in a fixed cell, 8 runs (cell with vacuum): from 19 s (32 atoms, 4 k-points, 4 steps) to 67 s (80 atoms, 2 k-points, 6 steps) on 16 vCPUs (AMD EPYC), summing to 6.0 min.", "r²SCAN+rVV10 single point, 14 runs (cell with vacuum): from 14 s (32 atoms, 4 k-points) to 2.1 min (80 atoms, 6 k-points) on 16 vCPUs, summing to 11 min.", "r²SCAN+rVV10 single point, 4 runs: from 21 s (16 atoms, 36 k-points) to 40 s (32 atoms, 4 k-points, cell with vacuum) on 4 vCPUs (AMD EPYC), summing to 2.0 min.", "r²SCAN+rVV10 single point with band energies, 4 runs (cell with vacuum): from 54 s (48 atoms, 9 k-points, bands at 12 k-points) to 6.6 min (80 atoms, 6 k-points, bands at 14 k-points) on 16 vCPUs (AMD EPYC), summing to 14 min.", "r²SCAN+rVV10 single point with band energies (16 atoms, 16 k-points, bands at 1 k-point): 14 s on 4 vCPUs (AMD EPYC).", "HSE06 single point, 5 runs: from 19 s (16 atoms, 16 k-points) to 2.2 min (48 atoms, 2 k-points, cell with vacuum) on 16 vCPUs, summing to 6.8 min.", "Together these used 11 vCPU-hours.", "These runs were for 4 cuts of its faces together."]}}